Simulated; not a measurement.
{"formula": "C18H16ClN2OP", "space_group": "P-1", "property": "relaxed structure and formation energy", "method": {"name": "r²SCAN+rVV10", "program": "dft", "known_error": "On molecular and organic crystals with hydrogen in our tests, none with a Hubbard U, it put 14 formation energies 0.1 eV per atom below their measured enthalpies, and made volumes 5% too small, on average. Its competing phases and elements may have used any of our builds. Put on one zero, their energies agreed within 0.13 meV per atom in nine of ten, but about one magnetic run in fifty ended in another state."}, "notes": ["The hull is built from a list of measured and predicted phases of these elements, in the same method. Most of those were relaxed by a learned potential and then loosely by DFT, which in a few left the potential's cell as it was.", "The formation energy leaves out zero-point energy, which matters with so much hydrogen, and in our tests those of compounds rich in N–H bonds lay 0.06 to 0.19 eV per atom below their measured enthalpies.", "The cohesive energy is relative to free atoms, and not to free molecules.", "An organic compound can lie far above the hull and still keep, since its bonds change only over high barriers.", "The groups are judged by their atoms' distances, and leave out bonds to metals.", "A label such as C1 counts that element's sites, in the structure's order.", "The formation energy is relative to graphite, H₂ molecules, black P (measured enthalpies usually start from red P or else from white P, which lies higher), O₂ molecules, N₂ molecules and Cl₂ molecules.", "Our list of phases has no other structure of this formula, so none was compared.", "In a crystal of molecules, the gap in r²SCAN+rVV10 was typically 35 to 45% narrower than by G₀W₀ in our tests."], "values": {"formation_energy_eV_per_atom": -0.09, "energy_above_hull_meV_per_atom": 225, "cohesive_energy_eV_per_atom": 5.05, "band_gap_eV": 2.92, "gap_is_direct": true, "least_direct_gap_eV": 2.92, "density_g_per_cm3": 1.42, "volume_Å3_per_atom": 10.29, "magnetic_order": "none", "covalent_groups_of_non_metals_per_formula_unit": {"C18H16ClN2OP": 1}, "dimensions_of_bonding": 0, "is_polar": false, "nearest_neighbours_Å": {"H–N": 1.02, "C–H": 1.08, "C–N": 1.33, "C–C": 1.38, "P–O": 1.5, "C–Cl": 1.73}, "neighbours": {"C1, C2, C3, C4, C5, C6, C7, C9, C10, C13, C14 and C17": "1 H at 1.08 to 1.09 Å and 2 C at 1.38 to 1.41 Å (C–C–C 119 to 120°)", "C8": "2 C at 1.38 and 1.39 Å (119° apart) and 1 Cl at 1.73 Å", "C11 and C15": "2 C at 1.40 Å (120° apart) and 1 P at 1.80 Å", "C12": "1 H at 1.08 Å, 1 N at 1.33 Å and 1 C at 1.38 Å (N–C–C 123°)", "C16": "2 N at 1.34 and 1.36 Å and 1 C at 1.41 Å", "C18": "2 H at 1.09 and 1.10 Å (107° apart), 1 N at 1.44 Å and 1 P at 1.82 Å (N–C–P 111°)", "H1, H2, H3, H4, H5, H6, H7, H8, H9, H10, H11, H12, H13, H14 and H15": "1 C at 1.08 to 1.10 Å", "H16": "1 N at 1.02 Å, facing 1 O at 1.88 Å (N–H···O 162°)", "P": "1 O at 1.50 Å and 3 C (2 at 1.80 and 1 at 1.82 Å)", "O": "1 P at 1.50 Å", "N1": "2 C at 1.33 and 1.34 Å (119° apart)", "N2": "1 H at 1.02 Å and 2 C at 1.36 and 1.44 Å (C–N–C 123°)", "Cl": "1 C at 1.73 Å"}, "lowest_mixture_of_other_formulas": [{"formula": "C", "share_of_atoms": 0.395}, {"formula": "CH4", "space_group": "I-43m", "share_of_atoms": 0.331, "formation_energy_eV_per_atom": -0.258, "structure_is_from": "the Materials Project"}, {"formula": "NH4Cl", "space_group": "P-43m", "share_of_atoms": 0.154, "formation_energy_eV_per_atom": -0.706, "structure_is_from": "the Materials Project"}, {"formula": "(NH4)4P4O12", "space_group": "Cmce", "share_of_atoms": 0.077, "formation_energy_eV_per_atom": -1.334, "structure_is_from": "the Materials Project"}, {"formula": "PN2H", "space_group": "P2_12_12_1", "share_of_atoms": 0.034, "formation_energy_eV_per_atom": -0.521, "structure_is_from": "the Materials Project"}, {"formula": "P", "share_of_atoms": 0.009}], "energy_above_that_mixture_meV_per_atom": 225}, "structure": {"cell": {"a": 8.351, "b": 8.977, "c": 12.208, "alpha": 105.65, "beta": 101, "gamma": 107.52}, "sites": [["C", "2i", 0.0261, 0.1636, 0.2033], ["C", "2i", 0.0112, 0.2042, 0.015], ["C", "2i", 0.0707, 0.8314, 0.9009], ["C", "2i", 0.1503, 0.2431, 0.7328], ["C", "2i", 0.2045, 0.1941, 0.2241], ["C", "2i", 0.1892, 0.2341, 0.0348], ["C", "2i", 0.1879, 0.1669, 0.631], ["C", "2i", 0.224, 0.6917, 0.3522], ["C", "2i", 0.2268, 0.6162, 0.2371], ["C", "2i", 0.2392, 0.4129, 0.7952], ["C", "2i", 0.2867, 0.2299, 0.1398], ["C", "2i", 0.3028, 0.8626, 0.4053], ["C", "2i", 0.3149, 0.7144, 0.182], ["C", "2i", 0.3127, 0.2602, 0.5899], ["C", "2i", 0.3662, 0.5067, 0.7554], ["C", "2i", 0.3982, 0.888, 0.2442], ["C", "2i", 0.4017, 0.4299, 0.652], ["C", "2i", 0.4161, 0.8361, 0.748], ["H", "2i", 0.065, 0.7927, 0.0663], ["H", "2i", 0.037, 0.8646, 0.7309], ["H", "2i", 0.0513, 0.1701, 0.7635], ["H", "2i", 0.1197, 0.0338, 0.5835], ["H", "2i", 0.2098, 0.8547, 0.9182], ["H", "2i", 0.1623, 0.4827, 0.193], ["H", "2i", 0.2117, 0.474, 0.875], ["H", "2i", 0.2776, 0.1866, 0.3047], ["H", "2i", 0.2539, 0.2587, 0.9691], ["H", "2i", 0.3009, 0.9238, 0.4945], ["H", "2i", 0.3246, 0.662, 0.0936], ["H", "2i", 0.2727, 0.7966, 0.7278], ["H", "2i", 0.3439, 0.2001, 0.5114], ["H", "2i", 0.4431, 0.7974, 0.6629], ["H", "2i", 0.4979, 0.4987, 0.3787], ["H", "2i", 0.4975, 0.93, 0.1103], ["P", "2i", 0.483, 0.7252, 0.8416], ["O", "2i", 0.4459, 0.7723, 0.9586], ["N", "2i", 0.387, 0.96, 0.3525], ["N", "2i", 0.4936, 0.9868, 0.1937], ["Cl", "2i", 0.1245, 0.5729, 0.429]], "relaxed_in": "r²SCAN+rVV10", "before_relaxation": {"source": "a measured one from the Crystallography Open Database", "space_group": "P-1", "cell": {"a": 8.559, "b": 9.226, "c": 12.365, "alpha": 106.17, "beta": 98.9, "gamma": 107.85}, "sites": [["C", "2i", 0.0246, 0.1657, 0.1941], ["C", "2i", 0.0286, 0.2163, 0.0164], ["C", "2i", 0.0582, 0.8211, 0.9049], ["C", "2i", 0.1661, 0.2642, 0.7281], ["C", "2i", 0.1959, 0.1907, 0.2151], ["C", "2i", 0.1997, 0.2406, 0.0358], ["C", "2i", 0.2028, 0.1953, 0.6271], ["C", "2i", 0.2299, 0.6998, 0.3565], ["C", "2i", 0.2312, 0.6252, 0.2428], ["C", "2i", 0.2534, 0.4271, 0.7924], ["C", "2i", 0.286, 0.2293, 0.1364], ["C", "2i", 0.3036, 0.8636, 0.4059], ["C", "2i", 0.3104, 0.7195, 0.1854], ["C", "2i", 0.3262, 0.2856, 0.5894], ["C", "2i", 0.3788, 0.521, 0.756], ["C", "2i", 0.3876, 0.8881, 0.2428], ["C", "2i", 0.415, 0.4498, 0.6536], ["C", "2i", 0.4373, 0.844, 0.7552], ["H", "2i", 0.0291, 0.7744, 0.052], ["H", "2i", 0.0361, 0.8609, 0.7515], ["H", "2i", 0.0806, 0.2, 0.7542], ["H", "2i", 0.1418, 0.0835, 0.5828], ["H", "2i", 0.1758, 0.8378, 0.9188], ["H", "2i", 0.1782, 0.5107, 0.2058], ["H", "2i", 0.2267, 0.4747, 0.8624], ["H", "2i", 0.2524, 0.1815, 0.2841], ["H", "2i", 0.2587, 0.265, 0.9799], ["H", "2i", 0.2999, 0.9131, 0.4836], ["H", "2i", 0.3132, 0.6717, 0.1072], ["H", "2i", 0.3187, 0.8222, 0.7405], ["H", "2i", 0.3515, 0.2365, 0.5192], ["H", "2i", 0.4655, 0.8101, 0.6834], ["H", "2i", 0.4994, 0.4869, 0.3731], ["H", "2i", 0.4994, 0.9352, 0.1096], ["P", "2i", 0.4913, 0.7316, 0.8444], ["O", "2i", 0.4456, 0.7734, 0.9574], ["N", "2i", 0.3816, 0.9597, 0.3512], ["N", "2i", 0.4713, 0.9836, 0.1874], ["Cl", "2i", 0.1378, 0.5848, 0.436]]}}, "measured": ["Measured at 293 K: a = 8.559 Å, b = 9.226 Å, c = 12.365 Å, α = 106.17°, β = 98.90° and γ = 107.85° (Coles et al., New Journal of Chemistry, 2001; COD 7051070). The relaxed volume is 6.8% smaller. In the measured cell, the relaxed fractional coordinates put every atom but H within 0.28 Å of its measured place, and every H within 0.45 Å. A measured place of H is often rough, above all where it was found with X-rays, which hardly see H and put it too near the atom that it is bonded to."], "notes_on_the_results": {"notes": ["DFT reaches this structure both by itself and after a learned potential has taken the relaxation's first steps. No distortion of lower symmetry was looked for, except any that an order of spins or orbitals brings, so the crystal may be unstable against one.", "Its volume ends 7% smaller than in the measured structure from which it began. The calculation leaves out thermal and zero-point expansion.", "The strongest bonds, judged by their lengths, form separate C₁₈H₁₆PON₂Cl groups, and the shortest contact between those is H–O at 1.88 Å. Between atoms other than H it is O–N at 2.87 Å.", "No moments survive from a start with parallel spins.", "The band gap is direct, at a point near k = (0.2, −0.2, 0.36). The valence bands are as high at the zone-boundary point k = (0, 0, 0.5), to within 0.01 eV. Here k is in the reciprocal axes of the conventional cell."]}, "run_times": {"relaxation_and_ground_state": ["The learned potential PET-MAD, first guess at the structure, which DFT may not use (78 atoms): 53 s on 4 vCPUs (Intel Xeon).", "r²SCAN+rVV10 single point, 2 runs (78 atoms, 12 k-points, spin-polarised): 12 to 14 s each on 16 vCPUs (AMD EPYC).", "r²SCAN+rVV10 relaxation, 4 runs (78 atoms): from 12 s (18 k-points, 2 steps) to 56 s (12 k-points, 15 steps) on 16 vCPUs, summing to 2.2 min.", "r²SCAN+rVV10 single point with band energies, 2 runs (78 atoms, 18 k-points): 29 s (bands at 46 k-points) and 56 s (bands at 96 k-points) on 16 vCPUs (AMD EPYC).", "Together these used 68 vCPU-minutes."]}}